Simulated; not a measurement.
{"property": "adsorption energy", "adsorbate": "NO", "adsorbate_name": "nitric oxide", "adsorbate_formula": "NO", "surface": "Ru(0001), with a full layer of H in fcc hollows", "series": ["Adsorption of light diatomic gases on Ru(0001), with a full layer of H in fcc hollows, changing the molecule", "Adsorption of NO on Ru(0001), changing how the surface is ended"], "definition": "The energy of the slab with one adsorbate, less those of the relaxed clean slab and the free adsorbate, so that a negative one means binding. It has no zero-point, thermal or spin–orbit term.", "method": "Plane-wave PAW DFT, with a dipole correction and Gaussian smearing of 0.2 eV, extrapolated to none. r²SCAN+rVV10 relaxed the slabs at a cutoff of 570 eV with a shifted 2×2 mesh, and their energies are single points with a shifted 3×3 mesh. rev-vdW-DF2, vdW-DF2 and RPBE each relaxed the lowest structure and its references again, with no search of its own (so a looser form may be lower in it) and with the slab scaled to its own lattice, at 510 eV (570 for vdW-DF2). The free adsorbate is in a box, at Γ with 0.01 eV of smearing. The DFT code's cutoffs are the middle of a smooth edge, and its single points have its search for lower electronic states. The slab's runs have no spin, and that with the adsorbate was tested for a magnetic state.", "slab": "The slab was cut from the bulk crystal, with 4 atomic layers. The lowest 2 are held at the bulk's places. Its cell has 64 Ru and 16 H, and one adsorbate on one side, which is 0.99 per nm².", "search": "The learned potential PET-MAD with D3 and another learned potential proposed poses from 208 starts and 24 further moves. DFT took a few steps in 10 trials, and went on to relax 3. The search was for the whole molecule, and didn't look for its reactions, whose products may lie much lower. Starts were put in contact, so a barrier may lie between the gas and a structure here.", "known_errors": "This sort of face wasn't checked against measurements. On others r²SCAN+rVV10 mostly bound small adsorbates too strongly, with mean errors of 23% for atoms, radicals and CO on bare metals, 31% for other molecules there and 41% on bare conducting compounds. Against the RPA on its own structures, on Cu, Ru, Mo and TiN, r²SCAN+rVV10 bound molecules more strongly by 0.42 eV on average (44%, in 38 cases), and atoms and radicals by 0.45 eV (12%, in 17). rev-vdW-DF2 did so by 21% and 13%. In 70 random cases, two searches that were at least as thorough as this one differed by over 0.05 eV in five (by up to 1.2 eV, or about 50%), and in a sixth only one of them found a minimum with the molecule whole. So a lower structure is missed in a few per cent or more. In 25 cases, 1.3 to 2 times the area moved the energy by 0.02 eV on average (1%), and 0.19 at most. On ten metallic faces two more held layers moved CO's and O's energies by 0.06 eV on average (2%), and by 0.13 at most.", "adsorption_energy_eV": {"r²SCAN+rVV10": -1.34, "rev-vdW-DF2": -1.42, "vdW-DF2": -0.91, "RPBE": -0.79}, "agreement": "The 4 functionals agree on the sign. They span 0.63 eV, or 47% of r²SCAN+rVV10's value.", "in_r²SCAN+rVV10": {"geometry": {"about": "A bond here is a distance within 0.4 Å of the sum of two covalent radii, or 0.3 Å with H.", "binding": "Its N is bonded to 3 Ru of the surface, in a hollow with no atom of the next layer beneath it. Within the slab 2 Ru–H bonds opened.", "bonds_to_the_surface": {"adsorbate N to surface Ru (which had 3 H among its neighbours)": {"ang": [2.04, 2.04, 2.08], "bond_index_ICOBI": [0.51, 0.51, 0.45]}}, "height_of_its_lowest_N_over_the_outermost_Ru_ang": 1.47, "its_most_changed_bonds_free_and_adsorbed_ang": {"N–O": [[1.146, 1.203]]}, "largest_move_in_the_slab_but_for_H_ang": {"Ru": 0.28}, "shortest_distance_to_its_periodic_images_ang": 10.73}, "parts_of_the_energy_eV": {"straining_the_slab": 1.27, "straining_the_adsorbate": 0.15, "joining_the_two_in_those_shapes": -2.76}, "rVV10's_term_within_the_whole_eV": -0.18, "bader_charges_e": {"net_on_the_adsorbate's_atoms": -0.57, "at_its_closest_bonds_before_and_after": {"adsorbate N": [0.45, -0.14], "surface Ru (which had 3 H among its neighbours)": [0.21, 0.31]}}, "dipole_of_the_free_adsorbate_debye": 0.18, "work_function_clean_and_covered_eV": [5.08, 5.29], "d_band_centre_of_the_clean_site_from_the_fermi_level_eV": {"Ru": -1.82}, "moments_muB": {"free_adsorbate": 1.0, "clean_slab": 0.0, "slab_with_the_adsorbate": 0.0, "of_which_on_the_adsorbate_by_hirshfeld": 0.0}, "vibrations": {"about": "Harmonic and unscaled. The slab is fixed. Modes against the surface are rough, and those under 100 cm⁻¹ aren't listed.", "free_per_cm": [1957], "adsorbed_per_cm": [1522, 470, 396, 368, 179, 165], "change_of_zero_point_energy_on_adsorption_eV": 0.07}, "other_relaxed_structures": [{"binding": "Its N is bonded to 3 Ru of the surface, in a hollow with no atom of the next layer beneath it. Within the slab 3 Ru–H bonds opened and 3 Ru–H bonds formed.", "closest_bonds": ["adsorbate N to surface Ru (which had 3 H among its neighbours), 2.05 Å", "adsorbate N to surface Ru (which had 3 H among its neighbours), 2.06 Å"], "energy_from_the_same_zero_eV": -1.24}, {"binding": "Its N is bonded to 1 Ru of the surface. Within the slab 2 Ru–H bonds opened.", "closest_bonds": ["adsorbate N to surface Ru (which had 3 H among its neighbours), 1.75 Å"], "energy_from_the_same_zero_eV": -1.04}], "structure": {"about": "In Å, from the slab's nearest atom, with z along the outward normal.", "cell_ang": [[10.788, 0.0, 0.0], [-5.394, 9.343, 0.0], [0.0, 0.0, 24.0]], "adsorbate": ["N -0.12 1.45 1.42", "O -0.25 1.38 2.62"], "nearest_atoms_of_the_slab": ["Ru 0.00 0.00 0.00", "Ru -1.32 2.27 0.00", "Ru 1.35 2.29 0.22", "H 1.84 2.58 1.70", "H -1.36 -0.84 0.96", "H -2.73 1.52 0.96", "H -1.38 3.86 0.97", "H 1.35 -0.85 0.98", "H 1.26 3.91 0.99", "H 2.72 1.42 1.00", "Ru -2.73 -0.06 -0.07", "Ru -0.02 4.67 -0.07", "Ru 2.72 -0.08 -0.07", "Ru -1.35 0.74 -2.17"]}}, "as_the_other_functionals_relaxed_it": {"rev-vdW-DF2": {"lattice_longer_by_percent": 0.5, "bond_from_its_N_to_Ru_ang": 2.05}, "vdW-DF2": {"lattice_longer_by_percent": 3.6, "bond_from_its_N_to_Ru_ang": 2.1}, "RPBE": {"lattice_longer_by_percent": 1.4, "bond_from_its_N_to_Ru_ang": 2.06}}, "orbital_levels_from_the_vacuum_eV": {"about": "An empty level within 1.2 eV of the vacuum is left out.", "r²SCAN+rVV10": {"free_adsorbate": {"highest_filled": -4.91, "lowest_empty": -3.91}}}, "runs_below": "They are those on the slab with its adsorbate, and any that ran out of memory. The references' had like inputs, and are left out with their warnings. The first steps were stopped after six on purpose, which the DFT code can call a failure.", "run_times": ["relaxations with a learned potential, and not DFT (82 atoms): 13 s on one shared H100.", "search for poses with the learned potential PET-MAD-S 1.6.0 and D3 (82 atoms): 596 s on 16 vCPUs (AMD EPYC).", "r²SCAN+rVV10 first steps from several poses in the DFT code, 3 runs (82 atoms): 926 to 1,229 s each on 8 vCPUs (AMD EPYC, Intel Xeon).", "r²SCAN+rVV10 forces at displaced structures, for vibrations, in the DFT code (82 atoms): 611 s on 8 vCPUs (AMD EPYC).", "r²SCAN+rVV10 single point (82 atoms): 689 s on 16 vCPUs (AMD EPYC).", "r²SCAN+rVV10 single point, 2 runs (82 atoms): 576 to 967 s each on 8 vCPUs (Intel Xeon).", "rev-vdW-DF2 relaxation (82 atoms): 74 s on 8 vCPUs (Intel Xeon).", "rev-vdW-DF2 single point (82 atoms): 79 s on 8 vCPUs (AMD EPYC).", "vdW-DF2 relaxation (82 atoms): 118 s on 8 vCPUs (AMD EPYC).", "vdW-DF2 single point (82 atoms): 136 s on 8 vCPUs (Intel Xeon).", "RPBE relaxation (82 atoms): 73 s on 8 vCPUs (AMD EPYC).", "RPBE single point (82 atoms): 76 s on 8 vCPUs (AMD EPYC)."]}